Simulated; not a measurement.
{"material": "P6/mmm FeSn(0001) on Fd-3m LaPt₂(111)", "family": "joints between two conductors", "design": {"substrate": "LaPt2", "film": "FeSn", "fit": 1}, "method": "One abrupt interface between two stoichiometric slabs in vacuum, at 0 K, with the film strained to the substrate. Indices are on the axes of each space group's standard setting. Each crystal was relaxed beforehand in r²SCAN+rVV10 in VASP. The learned potential PET-MAD ranked its faces and endings, and with D3 chose the arrangement, and but for magnetic metals and some other magnets set the film's thinning and inner displacements and each slab's far face, which DFT holds as they are. r²SCAN+rVV10 in our DFT code (PAW, 480 eV, dipole correction) relaxed up to 6 Å on each side of the interface, and the same atoms of each slab alone, for up to three pairs of endings. The values are those of the pair with the highest work of separation less the cost of its two cuts, which is the potential's less what the bare slabs gain in DFT.", "check_against_measurements": {"summary": "The works were compared with published values for 30 pairs. The 6 pairs of solid elements, whose values rest on estimated surface energies, were 0.27 J/m² off (root mean square), but the 24 of a metal on a carbide, nitride or boride, mostly measured as liquid drops and then raised by 28% (the median by which the solid metals' calculated surface energies exceed their liquids' measured surface tensions), were 1.3 J/m² too high on average, and their differences hardly beat predicting none (1.15 against 1.26 J/m²). The work functions of 41 faces, nearly all of elements, were 0.31 eV off, and 0.11 eV too low on average. Works between other compounds, and the distance, are unchecked. About a fifth of the library was added after this comparison: most of its magnets, ordered alloys and semimetals, every crystal of over 24 atoms, and those with Pr, Nd or a noble gas.", "properties": {"work of separation": {"bar": "missed, with an error in a change of 1.18 J/m², against a bar of 0.45 and 1.44 for predicting no change", "least_change_taken_as_resolved": "1.45 J/m²"}, "contact potential": {"bar": "missed, with an error in a change of 0.41 eV, against a bar of 0.30 and 0.82 for predicting no change", "least_change_taken_as_resolved": "0.45 eV"}}}, "warnings": ["r²SCAN often makes a magnetic metal's moments too large, as it may FeSn's.", "Nothing tests how far the two crystals would react in time, or whether this interface could be grown. Other faces, endings or oxygen contents can give very different values."], "substrate": {"formula": "LaPt2", "space_group": "Fd-3m", "lattice_lengths_A": [7.801, 7.801, 7.801], "face": "(111)", "cells_in_the_ending": 1, "outer_planes_before_relaxing": "Pt, La at 0.6 Å, Pt₃ at 2.3 Å", "on_the_relaxed_bare_face": "each element's outermost atom lies at a depth of 0.0 Å for Pt and 0.3 Å for La", "bare_work_function_eV": 3.91}, "film": {"formula": "FeSn", "space_group": "P6/mmm", "lattice_lengths_A": [5.29, 5.29, 4.48], "face": "(0001)", "cells_in_the_ending": 1, "outer_planes_before_relaxing": "Sn, Fe₃Sn at 2.2 Å (the cut goes through a plane of Sn₂, and leaves it partly filled, with Sn)", "on_the_relaxed_bare_face": "each element's outermost atom lies at a depth of 0.0 Å for Sn and 2.1 Å for Fe", "note": "The lattice lengths are the unstrained crystal's, and the bare levels the strained film's.", "bare_work_function_eV": 4.63}, "fit": "1 cell of FeSn(0001) on 1 of LaPt₂(111), with [2-1-10] along [10-1], in 26.3 Å² and 36 atoms; the film is strained by +4.3% and +4.3% in the plane and −4.7% along its normal", "values": {"work_of_separation_J_per_m2": 3.4, "shortest_distance_across_A": 2.66, "contact_potential_eV": 0.72}, "standard_errors": {}, "definitions": {"work_of_separation_J_per_m2": "The energy to part the interface into two relaxed slabs, with the film still strained.", "shortest_distance_across_A": "The shortest distance between an atom of the substrate and one of the film.", "contact_potential_eV": "The film's work function less the substrate's, on the bare faces that join."}, "search": ["the learned potential PET-MAD, with D3's dispersion, relaxed 96 placings of 9 pairs of endings, and has a work of separation of 3.52 J/m² for this one", "LaPt₂ ends, before relaxing and in one cell of its face, in Pt, La at 0.6 Å, Pt₃ at 2.3 Å", "FeSn ends, before relaxing and in one cell of its face, in Sn, Fe₃Sn at 2.2 Å (the cut goes through a plane of Sn₂, and leaves it partly filled, with Sn)", "the potential has no spin, and was given Cr in place of Fe", "in the search, magnetic FeSn kept its bulk's structure throughout"], "other_endings": ["in the same DFT with FeSn ending in Fe₃Sn, Sn₂ at 2.2 Å, which ranks 0.12 J/m² behind: contact potential +0.81 eV and work of separation 3.14 J/m², with a bare work function of 4.72 eV for FeSn and Fe–Pt nearest across (its joined cell's furthest atom, of Sn, moved 0.51 Å)", "in the same DFT with LaPt₂ ending in La, Pt at 0.6 Å, La at 1.1 Å, Pt₃ at 2.8 Å and FeSn ending in Fe₃Sn, Sn₂ at 2.2 Å, which ranks 0.51 J/m² behind: contact potential +1.29 eV and work of separation 2.85 J/m², with a bare work function of 3.43 eV for LaPt₂, a bare work function of 4.72 eV for FeSn and Fe–La nearest across (its joined cell's furthest atom, of Fe, moved 0.26 Å)"], "bonding": "shortest distance across 2.66 Å (Fe–Pt, the film's atom first); contacts within 1.17 times their covalent radii and 0.7 Å of both atoms' shortest: Fe–Pt 11.4 per nm² at 2.66 Å, Sn–Pt 22.8 per nm² at 2.84–3.19 Å, Sn–La 15.2 per nm² at 3.21–3.22 Å", "magnetism": ["bulk FeSn is ferromagnetic, with 2.5 µB on Fe and 2.4 µB for each formula unit, which came lowest from 10 collinear starts in VASP's r²SCAN before it was relaxed, by 7 meV for each magnetic atom; longer and non-collinear orders weren't tried, and the real crystal's may differ", "in our DFT code's spheres, which differ from VASP's, its magnetic atoms nearest the interface have 2.9 µB on Fe, against 2.8 µB on Fe at the bare face; inside the slab they have 2.7 µB on Fe", "with spins started as in the bulk, the joined cell has 23.1 µB, and its parts 21.5"], "moments_of_the_structures_atoms_bohr_magnetons": [-0.0, -0.0, 0.0, 0.0, 0.0, -0.0, 0.0, -0.01, -0.01, -0.01, -0.01, -0.03, -0.0, 0.0, 0.0, 0.0, -0.02, 0.14, -0.13, 2.75, 2.75, 2.75, -0.11, -0.08, -0.05, 2.7, 2.7, 2.7, -0.09, -0.06, -0.06, 2.88, 2.88, 2.88, 0.0, -0.04], "structure": {"cell_A": [[5.516, 0.0, 0.0], [-2.758, 4.777, 0.0], [0.0, 0.0, 40.32]], "symbols": "La Pt Pt Pt La Pt La Pt Pt Pt La Pt La Pt Pt Pt La Pt Sn Fe Fe Fe Sn Sn Sn Fe Fe Fe Sn Sn Sn Fe Fe Fe Sn Sn", "substrate_atoms": 18, "positions_from_the_learned_potential_A": [[-0.01, 3.2, 7.28], [4.16, 0.79, 8.8], [1.38, 0.79, 8.79], [2.76, 3.2, 8.79], [0.0, 3.19, 10.56], [2.76, 1.59, 11.05], [5.51, 0.0, 11.61], [1.38, 2.39, 13.3], [-1.38, 2.39, 13.3], [2.76, 0.0, 13.3], [0.0, 0.01, 15.03], [0.0, 3.19, 15.54], [2.76, 1.61, 16.06], [-1.38, 3.99, 17.8], [1.39, 4.0, 17.79], [0.01, 1.59, 17.8], [2.76, 1.59, 19.4], [2.75, 4.77, 20.16], [-2.76, 4.78, 33.04], [0.0, 1.59, 30.9], [-1.38, 3.98, 30.9], [1.38, 3.98, 30.9], [2.76, 1.59, 30.9], [-2.76, 4.78, 28.77], [0.0, 3.18, 28.77], [0.0, 1.59, 26.63], [-1.38, 3.98, 26.63], [1.38, 3.98, 26.63], [2.76, 1.59, 26.63], [-2.76, 4.78, 24.5], [0.0, 3.18, 24.5], [0.0, 1.59, 22.36], [-1.38, 3.98, 22.36], [1.38, 3.98, 22.36], [2.76, 1.59, 22.36], [0.0, 3.18, 20.23]], "relaxed_positions_A": [[-0.01, 3.2, 7.28], [4.16, 0.79, 8.8], [1.38, 0.79, 8.79], [2.76, 3.2, 8.79], [0.0, 3.19, 10.56], [2.76, 1.59, 11.05], [5.51, 0.0, 11.61], [1.38, 2.39, 13.3], [-1.38, 2.39, 13.3], [2.76, 0.0, 13.3], [0.01, -0.0, 15.01], [0.0, 3.19, 15.53], [2.76, 1.59, 16.17], [-1.38, 3.98, 17.76], [1.39, 3.98, 17.75], [0.01, 1.58, 17.75], [2.77, 1.59, 19.68], [2.76, 4.78, 20.04], [-2.76, 4.78, 33.07], [0.0, 1.59, 30.93], [-1.38, 3.98, 30.93], [1.38, 3.98, 30.93], [2.76, 1.59, 30.93], [-2.76, 4.78, 28.8], [0.0, 3.19, 28.8], [0.0, 1.59, 26.66], [-1.38, 3.98, 26.66], [1.38, 3.98, 26.66], [2.76, 1.59, 26.66], [-2.76, 4.78, 24.49], [0.0, 3.19, 24.43], [-0.0, 1.52, 22.23], [-1.44, 4.02, 22.23], [1.44, 4.02, 22.23], [2.75, 1.6, 22.91], [0.0, 3.19, 20.12]], "largest_force_eV_per_A": 0.038}, "notes_on_the_results": {"warnings": ["Real FeSn is an antiferromagnet, whose ferromagnetic layers alternate in direction."]}, "run_times": ["structure search with the learned potential PET-MAD and D3 (36 atoms): 224 s on 16 vCPUs (Intel Xeon).", "r²SCAN+rVV10 relaxation of a slab in our DFT code, 6 runs (18 to 36 atoms): 23 to 513 s each on 16 vCPUs (AMD EPYC).", "r²SCAN+rVV10 single point of a slab in our DFT code, 6 runs (18 to 36 atoms): 26 to 374 s each on 16 vCPUs (AMD EPYC, Intel Xeon).", "r²SCAN+rVV10 relaxation of a slab in our DFT code (18 atoms): 76 s on 16 vCPUs (AMD EPYC).", "r²SCAN+rVV10 single point of a slab in our DFT code (18 atoms): 57 s on 16 vCPUs (AMD EPYC)."]}